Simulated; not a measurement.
{"formula": "Cs2CoAuI6", "space_group": "Fmmm", "property": "orbital make-up of the electronic states", "method": {"name": "r²SCAN+U+rVV10 (U = 2.3 eV on Co), with Löwdin's projections of the states", "program": "our DFT code", "known_error": "In our tests on eleven compounds of Cr to Ni, VASP's U, which acts on other orbitals than our DFT code's, gave the d states 1 to 9 points more of the valence edge, in one made the lowest empty state another band's, and moved the d states' centre up by up to 0.4 eV and the anion's p down by up to 0.6 in the five where those were compared, while another choice of orbitals often changes a share by 10 to 60% of itself."}, "notes": ["Our DFT code projects the states on free atoms' orbitals, made orthogonal by Löwdin's method, and our own script averages over energy, so counts and shares are approximate.", "A shell's centre is the mean energy of the middle 80% of its filled states, over all its element's atoms, and its marks are the means around their 10% and 90% points. Its count includes its share of the bonds, so a formally empty shell has one too.", "Energies are from the valence-band top, and states are counted down to −12 eV, or −17 for Cs 5p and I 5p. A shell may have gaps between its marks, so its centre is a mean and needn't be a level. Weight in a distant band can pull a mark far out, and the centre too.", "The U lowers the filled states of the shell that it acts on and raises the empty ones, so these figures depend on its size.", "The shares of the highest filled and the lowest empty state are means over any states that are degenerate with them. Those within 0.3 eV can differ, since a flatter band nearby can outweigh that state.", "The rest of the states lies in shells that aren't named, such as most elements' outer s, or in no orbital, as between the atoms. Most metals' empty p shells aren't projected on, so their neighbours' counts and shares take in part of that weight.", "The empty d shell of Cs isn't projected on, so the other atoms' shares take in part of that weight.", "These states are calculated without spin–orbit coupling, which would split Au 5d, Cs 5p and I 5p.", "The remaining notes are on the crystal's structure and ground state.", "In our tests on five chlorides and bromides, the gap in r²SCAN with a U was up to 1.5 eV too narrow.", "r²SCAN+U+rVV10 can choose the wrong magnetic order, or give one to a crystal that really has none.", "With a U, an order of the d orbitals can distort a crystal far more than it really does."], "caution": "The crystal's structure or ground state is in some doubt; see the notes after the results.", "structure": {"cell": {"a": 11.3, "b": 11.66, "c": 11.88}, "sites": [["Cs", "8f", 0.25, 0.25, 0.25], ["Co", "4a", 0, 0, 0], ["Au", "4b", 0, 0, 0.5], ["I", "8g", 0.247, 0, 0], ["I", "8h", 0, 0.2715, 0], ["I", "8i", 0, 0, 0.2187]], "relaxed_in": "r²SCAN+U+rVV10 (U = 2.3 eV on Co)", "starting_structure": "a calculated one from the Alexandria database"}, "values": {"filled_shells": {"Cs 5p": {"electrons_per_atom": 6.0, "centre_eV": -7.95, "lower_mark_eV": -8.0, "upper_mark_eV": -7.9}, "Co 3d": {"electrons_per_atom": 7.4, "centre_eV": -3.98, "lower_mark_eV": -5.4, "upper_mark_eV": -1.7}, "Au 5d": {"electrons_per_atom": 9.5, "centre_eV": -3.75, "lower_mark_eV": -5.0, "upper_mark_eV": -1.7}, "I 5p": {"electrons_per_atom": 5.5, "centre_eV": -2.02, "lower_mark_eV": -4.4, "upper_mark_eV": -0.8}}, "shares_within_0.3_eV_of_the_valence_band_top_percent": {"I 5p": 67, "Au 5d": 16, "Co 3d": 8, "the rest": 9}, "shares_within_0.3_eV_of_the_conduction_band_bottom_percent": {"I 5p": 70, "Au 5d": 20, "Co 3d": 4, "the rest": 7}, "shares_of_the_highest_filled_state_percent": {"I 5p": 66, "Au 5d": 17, "Co 3d": 8, "the rest": 9}, "shares_of_the_lowest_empty_state_percent": {"I 5p": 70, "Au 5d": 22, "Co 3d": 1, "the rest": 7}}, "ground_state": {"method": "r²SCAN+U+rVV10", "program": "our DFT code", "energy_above_hull_meV_per_atom": 74, "magnetic_order": "antiferromagnetic", "kind_of_order_is_decided_in_this_method": false}, "notes_on_the_results": {"notes": ["The highest energy at which Cs 5p holds most of the states is −7.86 eV, and the next band begins 2.00 eV above that.", "The remaining notes are on the crystal's structure and ground state.", "The crystal's relaxation began in space group I4/mmm with 10 atoms in the primitive cell, and didn't keep that symmetry.", "The magnetic order is undecided, since the orders that were compared may have ended in different structures or states.", "Against the structure on which the magnetic orders were first compared, the lowest one's relaxation strains the crystal by up to 2.9% and shifts atoms by up to 0.21 Å.", "The electrons with a U may settle in several states, and this is the lowest that a search found in this cell.", "The ground state's band edges weren't searched for again with spin–orbit coupling, so its gap with that may be too wide."]}, "run_times": {"this_property": ["Our DFT code, r²SCAN+U+rVV10 single point with density of states (20 atoms, 48 k-points, 245-point k-mesh for the density of states, spin-polarised): 2.8 min on 16 vCPUs (Intel Xeon)."]}}